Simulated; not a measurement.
{"formula": "Ag2In2TeSe3", "space_group": "C2", "property": "point defect", "of": {"defect": "Te vacancy"}, "method": {"name": "DD-RSH-CAM supercell at one k-point, with the atoms held where r²SCAN+rVV10 left them after a search in PBEsol, and corrected for its size", "program": "VASP 6.6.1, with our DFT code for the band gap and the permittivities, and pydefect 0.10.1 for the correction", "known_error": "Seven anion vacancies' levels were 0.2 eV from measured ones on average."}, "notes": ["Those differ slightly, which adds to the error of any difference between the runs, and can by itself fail a check.", "The remaining notes are on the crystal's structure and ground state.", "r²SCAN+rVV10 puts Cu's and Ag's filled d levels too high, so such a compound's gap is typically 0.6 to 1.1 eV too narrow, and can close."], "caution": "Some of these results are doubtful; see the notes after them.", "structure": {"cell": {"a": 13.485, "b": 6.165, "c": 6.248, "beta": 116.81}, "sites": [["Ag", "4c", 0.1331, 0, 0.8679], ["In", "4c", 0.1272, 0.5196, 0.3848], ["Te", "2a", 0, 0.2526, 0], ["Se", "2b", 0, 0.7603, 0.5], ["Se", "4c", 0.2507, 0.2659, 0.7412]], "relaxed_in": "r²SCAN+rVV10", "starting_structure": "a calculated one from the Open Quantum Materials Database"}, "values": {"host_band_gap_eV": 1.26, "stable_charges": [2, 0], "further_charges_may_be_stable": true, "transition_levels": [{"charges": "+2/0", "above_valence_band_eV": 0.4, "below_conduction_band_eV": 0.86}]}, "ground_state": {"method": "r²SCAN+rVV10", "program": "our DFT code", "energy_above_hull_meV_per_atom": 8, "magnetic_order": "none"}, "notes_on_the_results": {"notes": ["Charges from +2 to −2 were calculated, in a supercell of 48 atoms whose images lie 11.5 Å apart. There, at one mean-value k-point, away from Γ, VASP relaxed 13 defect structures with PBEsol, and then, with r²SCAN+rVV10, the best at each charge that the defect held. A relaxation stops, often at its first step in the second functional, once it is predicted to gain under 4 meV more in the first or 8 meV in the second, and that gain is counted. One that runs out of steps may have up to 50 meV left. The size correction (after Kumagai and Oba) uses a static permittivity of 10.2 to 10.9 by axis, from our DFT code's perturbation theory with r²SCAN. That functional gives this crystal a direct gap of only 0.44 eV, so the permittivity is a rough one, from a coarse k-mesh that avoids the points of high symmetry.", "VASP then ran DD-RSH-CAM on five of the defect's structures and on the perfect cell, with the atoms held. Those are the states that were stable in r²SCAN or might become so, and the hybrid hasn't tested any other charge. The valence-band top is the perfect cell's highest level, moved by r²SCAN's step from its k-point to the true top, and the gap of 1.3 eV is DD-RSH-CAM's by our DFT code. These values leave out spin–orbit coupling, which narrows the ground state's gap by 0.08 eV. DD-RSH-CAM's share of exact exchange falls from 100% at short range to 11% at long range, which is the inverse of the crystal's electronic permittivity, and is half way between at 0.4 Å.", "As the Fermi level rises through the gap, the defect's charge goes from +2 to 0. (+2/0) lies 0.40 eV above the valence-band top and 0.86 eV below the conduction-band bottom. It takes more than one electron at once, and there the charge +1 lies at most 0.40 eV higher (which is what a free hole adds to the charge of 0), so the size of any negative U isn't known. No negative state was found to be stable in the gap (though the crossing (0/−1) lies only 0.20 eV inside the conduction band).", "Counting from the valence-band top, the study from r²SCAN+rVV10's energies, in HSE06's gap of 0.9 eV, has (+2/0) at 0.15 eV; (0/−1) at 0.88 eV. That puts (+2/0) 0.78 eV and (0/−1) 0.04 eV below HSE06's conduction-band bottom.", "At a charge of +2, its 2 nearest Ag (at first 2.77 Å away) move about 0.5 Å outwards, and its 2 nearest In (at first 2.78 Å away) move about 0.8 Å outwards. At a charge of 0, its 2 nearest Ag (at first 2.77 Å away) move about 0.45 Å outwards, and its 2 nearest In (at first 2.78 Å away) move about 0.6 Å inwards."]}, "run_times": {"this_property": ["Our DFT code, r²SCAN DFPT permittivity and Born charges with their ground state (8 atoms, 180 k-points, further k-points of its own for the field's response): 4.2 min on 16 vCPUs (AMD EPYC).", "Our DFT code, RPA@r²SCAN dielectric matrix at one q-point with its ground state (8 atoms, 4 k-points, 967 empty bands, 150 eV screening cutoff): 25 s on 16 vCPUs (AMD EPYC).", "Our DFT code, DD-RSH-CAM single point (8 atoms, 75 k-points): 3.1 min on 16 vCPUs (AMD EPYC).", "Our DFT code, DD-RSH-CAM's screened stand-in single point with band energies (8 atoms, 75 k-points, bands at 1 k-point): 2.9 min on 16 vCPUs (AMD EPYC).", "Our DFT code, r²SCAN single point, 2 runs (8 atoms): 10 s (36 k-points) and 22 s (180 k-points) on 4 vCPUs (AMD EPYC).", "Our DFT code, r²SCAN single point with band energies (8 atoms, 96 k-points, bands at 180 k-points): 14 s on 16 vCPUs (AMD EPYC).", "Our DFT code, r²SCAN single point with band energies, 3 runs (8 atoms, 96 k-points): from 13 s (bands at 6 k-points) to 16 s (bands at 15 k-points) on 4 vCPUs (AMD EPYC), summing to 43 s.", "Our DFT code, HSE06 single point with band energies (8 atoms, 75 k-points, bands at 1 k-point): 2.5 min on 16 vCPUs (AMD EPYC).", "Our DFT code, HSE06 single point (8 atoms, 75 k-points): 1.9 min on 16 vCPUs (AMD EPYC).", "Our DFT code, r²SCAN single point with band energies (8 atoms, 75 k-points, bands at 4 k-points): 13 s on 4 vCPUs (AMD EPYC).", "Our DFT code, r²SCAN DFPT permittivity and Born charges with their ground state (8 atoms, 32 k-points): 1.9 min on 16 vCPUs (AMD EPYC).", "Our DFT code, r²SCAN DFPT Γ-point phonons with their ground state (8 atoms, 32 k-points): 12 min on 16 vCPUs (AMD EPYC).", "pydefect, finite-size charge corrections, 19 runs: 2 to 3 s each on 4 vCPUs (AMD EPYC), summing to 39 s.", "Its runs, timed or not, include those on the perfect crystal, and the semilocal search for the defect's structures."]}}